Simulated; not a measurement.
{"formula": "SrClF", "space_group": "P4/nmm", "property": "the elastic constants, and the bulk, shear and Young's moduli", "method": {"name": "small strains, starting from the crystal as relaxed in LDA", "program": "our DFT code", "run_in": "LDA", "as_run": ["Our DFT code strained the relaxed crystal, in LDA."], "in_general": "The cell is strained slightly along each independent direction, its atoms are relaxed, and the elastic constants are read from the stresses, in the ground state's own method and magnetic order. The moduli are Hill's means for a dense polycrystal at 0 K. They say how a perfect crystal gives at first, and nothing of when it yields or breaks. Our DFT code, VASP or ABINIT gives the forces and stresses, and our own scripts fit the constants to them. Outside our DFT code they also relax the atoms, and they correct VASP's stress for its cutoff."}, "notes": ["Our DFT code strained the relaxed crystal, in LDA."], "values": {"bulk_modulus_in_GPa": 64, "shear_modulus_in_GPa": 31, "Young's_modulus_in_GPa": 80}, "structure": {"origin_choice": 2, "cell": {"a": 4.018, "c": 6.8}, "sites": [["Sr", "2c", 0.25, 0.25, 0.2018], ["Cl", "2c", 0.25, 0.25, 0.6437], ["F", "2a", 0.75, 0.25, 0]], "relaxed_in": "LDA", "starting_structure": "a measured one from the Crystallography Open Database"}, "notes_on_the_results": {"notes": ["Elastic constants in GPa (atoms relaxed under strains of about 1%, x along a and y in the plane of a and b): C₁₁ = 106, C₁₂ = 35.8, C₁₃ = 50.0, C₃₃ = 91.3, C₄₄ = 32.5, C₆₆ = 36.1.", "A polycrystal, by Hill's mean: bulk modulus 63.9 GPa, shear modulus 30.8 GPa, Young's modulus 79.5 GPa, Poisson's ratio 0.29."]}, "run_times": {"this_calculation": ["Our DFT code, LDA relaxation in a fixed cell for the elastic constants, 4 runs (6 atoms, 150 k-points): from 6 s (3 steps) to 7 s (4 steps) on 4 vCPUs (Intel Xeon), summing to 27 s."]}}